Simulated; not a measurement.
{"formula": "Ni2Zn3Si", "space_group": "Fd-3m", "property": "Raman spectrum", "method": {"name": "harmonic modes at Γ, from force constants by perturbation theory in r²SCAN", "program": "The DFT code, with our own scripts for the modes and their symmetries", "known_error": "In our tests on 8 metals, half of 23 measured Raman lines were met within 2.1%, but three were 13 to 15% off."}, "notes": ["The lines' areas aren't calculated.", "The k-points can move a metal's low modes far: in our tests a denser mesh raised one by half in one metal, and made a large imaginary one real in another."], "caution": "Some of these results are doubtful; see the notes after them.", "structure": {"origin_choice": 2, "cell": {"a": 10.591}, "sites": [["Ni", "32e", 0.2113, 0.2113, 0.2113], ["Zn", "48f", 0.4377, 0.125, 0.125], ["Si", "16c", 0, 0, 0]], "relaxed_in": "r²SCAN", "starting_structure": "a calculated one from the Materials Project"}, "values": {"lines_allowed_by_symmetry": 9, "strongest_line_cm-1": null, "strongest_line_percent_of_area": null, "strongest_line_efficiency_1e-9_per_cm_per_sr": null, "total_efficiency_1e-9_per_cm_per_sr": null, "lines": [{"frequency_cm-1": 100, "symmetry": "Eg", "kinetic_energy_and_motion": "Zn 98%"}, {"frequency_cm-1": 115, "symmetry": "T2g", "kinetic_energy_and_motion": "Zn 99%"}, {"frequency_cm-1": 129, "symmetry": "T2g", "kinetic_energy_and_motion": "Zn 83%, Ni 17%"}, {"frequency_cm-1": 151, "symmetry": "T2g", "kinetic_energy_and_motion": "Zn 63%, Ni 37%"}, {"frequency_cm-1": 156, "symmetry": "A1g", "kinetic_energy_and_motion": "Zn 99%"}, {"frequency_cm-1": 202, "symmetry": "Eg", "kinetic_energy_and_motion": "Ni 98%"}, {"frequency_cm-1": 244, "symmetry": "T2g", "kinetic_energy_and_motion": "Ni 79%, Zn 21%"}, {"frequency_cm-1": 251, "symmetry": "T2g", "kinetic_energy_and_motion": "Ni 66%, Zn 34%"}, {"frequency_cm-1": 273, "symmetry": "A1g", "kinetic_energy_and_motion": "Ni 99%"}], "optical_modes_by_where_symmetry_allows_them": {"Raman": "2A1g + 2Eg + 5T2g", "infrared": "6T1u", "neither Raman nor infrared": "3A2u + 3Eu + 3T1g + 4T2u"}}, "ground_state": {"method": "r²SCAN", "program": "dft", "energy_above_hull_meV_per_atom": 0, "magnetic_order": "none"}, "notes_on_the_results": {"notes": ["In r²SCAN the crystal has no gap, so any laser would be in resonance.", "A separate calculation of its harmonic spectrum, by frozen waves, found no imaginary mode at its own wavevectors."]}, "run_times": {"this_property": ["r²SCAN DFPT Γ-point phonons with their ground state (24 atoms, 7×7×7 k-mesh): 62 min on 16 vCPUs (AMD EPYC)."]}}